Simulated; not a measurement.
{"formula": "Cs3KPu2Br9", "space_group": "P-1", "property": "magnetic ground state among collinear orders", "method": {"name": "r²SCAN+U (U = 1 eV on Pu)", "program": "dft", "known_error": "Our tests don't give its error for the magnetic order of a compound of Np or Pu, and it can choose the wrong order, or give one to a crystal that really has none."}, "notes": ["The moments are spins alone, and a site's is that within a sphere whose radius is about 0.4 of its atom's shortest bond.", "The values with spin–orbit coupling rest on a further run, with no atom moved and the spins started along c. All the others leave it out. A small change in an actinide's spin doesn't show that the coupling matters little.", "In our tests, r²SCAN+U put plutonium's dihalides, Pu₂Cl₅ and Pu₂Br₅ 40 to 110 meV per atom below mixtures of the metal and the trihalide. That is doubtful, since a study of the phase diagram of Pu and PuCl₃ found no lower chloride (Los Alamos report LADC-5728).", "The moments on plutonium are the spins alone, without the orbital moment, which opposes the spin and is usually as large or larger. The real moments on plutonium, and their order, may be quite different, and in many such metals they vanish. With five 5f electrons plutonium's real moment is about 1 μB at most, and with six it is zero, so a larger spin here doesn't mean a larger real moment."], "caution": "Some of these results are doubtful; see the notes after them.", "values": {"magnetic_order": "antiferromagnetic", "kind_of_order_is_decided_in_this_method": false, "net_moment_μB_per_formula_unit": 0.0, "site_moments_μB": {"Pu": [5.18, -5.18]}, "with_spin_orbit": {"sizes_of_spin_moments_μB": {"Pu": 5.02}}, "without_it_on_the_same_k_points": {"sizes_of_spin_moments_μB": {"Pu": 5.18}}, "list_of_orders": [{"order": "the ground state's order (spins opposed in half of the Pu–Pu pairs at 5.94 Å, none at 6.01 Å and all at 8.36 Å)", "energy_meV_per_magnetic_atom": -0.8}, {"order": "spins opposed in half of the Pu–Pu pairs at 5.94 Å, none at 6.01 Å and none at 8.36 Å", "energy_meV_per_magnetic_atom": -0.8}, {"order": "parallel spins", "energy_meV_per_magnetic_atom": 0}, {"order": "spins opposed in none of the Pu–Pu pairs at 5.94 Å, none at 6.01 Å and all at 8.36 Å", "energy_meV_per_magnetic_atom": 0.0}, {"order": "spins opposed in all of the Pu–Pu pairs at 5.94 Å, all at 6.01 Å and none at 8.36 Å", "energy_meV_per_magnetic_atom": 25}]}, "structure": {"cell": {"a": 8.283, "b": 8.41, "c": 10.395, "alpha": 90.08, "beta": 90.39, "gamma": 119.36}, "sites": [["Cs", "1a", 0, 0, 0], ["Cs", "2i", 0.3344, 0.6585, 0.3477], ["K", "1b", 0, 0, 0.5], ["Pu", "2i", 0.3312, 0.6712, 0.8316], ["Br", "1c", 0, 0.5, 0], ["Br", "1d", 0.5, 0, 0], ["Br", "1e", 0.5, 0.5, 0], ["Br", "2i", 0.1023, 0.7941, 0.7034], ["Br", "2i", 0.2086, 0.3599, 0.6635], ["Br", "2i", 0.3602, 0.1184, 0.337]], "relaxed_in": "r²SCAN+U (U = 1 eV on Pu)", "starting_structure": "a calculated one from the Alexandria database"}, "ground_state": {"method": "r²SCAN+U", "program": "dft", "energy_above_hull_meV_per_atom": 6}, "notes_on_the_results": {"notes": ["By their coarse meshes of k-points, the list's energies can be several meV off.", "The crystal's relaxation began in space group P-3m1 with 15 atoms in the primitive cell, and didn't keep that symmetry.", "The lowest calculated mixture of competing phases rests on the fitted energy of Pu, with which that metal's compounds can be off by 1 eV for each of its atoms. Alloys and other metal-rich compounds of Pu are left out in r²SCAN+U, and one of them might lower the mixture.", "The magnetic order is undecided, since the lowest states are too close to rank with confidence. One of them has a net moment of 11.0 μB per formula unit, and the values are for another. Spins are opposed in half of the Pu–Pu pairs at 5.95 Å and in none at 6.01 Å. The spins form alternating (011) layers, 6.0 Å apart. The pairs that Br bridges at over 140° are Pu–Br–Pu at 5.95 Å (180°), half opposed; and Pu–Br–Pu at 6.01 Å (180°), all parallel.", "This is the lowest state found from 17 collinear starts. The list's distances and energies, per Pu, are from rougher runs with fewer k-points, on the structure relaxed from parallel spins. With the two compared states relaxed and with the full k-points, this state lies 1.7 meV per Pu below parallel spins. The list leaves out further states, from +7.8 up.", "The electrons with a U may settle in several states, and this is the lowest that a search found in this cell. The orbitals with a U have less symmetry than the starting structure, and the atoms were free to follow. An order of f orbitals can distort a crystal far more here than it really does.", "The ground state's Fermi level lies about 0.1 eV above a gap of about 0.9 eV, with 2 electrons between them for every 30 atoms, and about 0.1 eV below a gap of about 0.7 eV, with 2 holes between them for every 30 atoms.", "The crystal comes out as a metal with its U, which suits insulators: a U favours moments, and an order of charges or orbitals that would open a gap can be missed."]}}